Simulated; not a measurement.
{"film": "amorphous In–Ga–Zn oxide (In:Ga:Zn = 1:1:2)", "defect": "one H in an oxygen vacancy", "method": "Plane-wave PAW DFT in VASP 6.6.1, with the potentials In_d, Ga_d_GW, Zn, O and H, at 450 eV, in a periodic amorphous cell of about 72 metal atoms, made self-consistent at the one k-point (¼, ¼, ¼). Each run begins with a rough one in PBEsol, which in a charged cell gives a BRMIX warning, as it starts from neutral atoms. Every run is a single point at a structure that r²SCAN relaxed in our DFT code, in a cell that a learned potential had quenched. A defect's structure is a minimum from a search about one site. It needn't be the lowest there, nor its charge the stable one. The cell has one defect for about 100 O, and a uniform background cancels any charge. Its O are matched to the perfect film's by the least movement, which also names any vacant site, and a distance from the defect is from the nearest of that site and its H. r²SCAN and LAK are meta-GGAs, and HSE06 is a screened hybrid. A hyperfine coupling, as ESR or ENDOR sees it, is between the cell's one unpaired electron and a nucleus, with the atoms at rest, scalar relativity and no spin–orbit coupling. It has an isotropic (Fermi contact) part and a dipolar one, and its principal values include both. The core's polarisation is included for O, and left out for the metals. The nuclear g-factors are 5.586 for ¹H, −0.758 for ¹⁷O, 1.231 for ¹¹⁵In, 1.344 for ⁶⁹Ga and 0.350 for ⁶⁷Zn, from PySCF's table. An atom's spin is that within its own sphere, so the atoms' spins add up to less than one, and H's small sphere holds only about 37% of a neutral H atom's. The spread is the share of the atoms over which the spin lies, by the participation ratio of their spins' sizes. The pattern's standard deviation is that in field of all the ESR lines together, resolved splittings included, from the couplings of all the cell's In, Ga and H, taken as those isotopes, over all directions, at a g of 2 and in a much greater field. It isn't one line's width, and where one nucleus gives most of it, ESR may see separate lines. In, Ga and Zn count as bonded to O within 2.65, 2.35 and 2.5 Å, and to H within 2.45, 2.2 and 2.25, and H to O within 1.3.", "film's_making": "The film is modelled by 8 cubic, periodic and stoichiometric cells of 162 atoms, with no surface and no hydrogen of their own. A learned potential cooled each from a melt, at 30 K/ps from 1,900 to 700 K, at no pressure. Most compositions were cooled more slowly, but those like this one then tend to crystallise. r²SCAN relaxed the cells to zero pressure, though a cube keeps a shear stress of about 1 GPa, and aged them: it put a vacancy (neutral, and +2) or a proton at each O, or a hydride beside each metal atom, relaxed, undid that and relaxed again, and kept any form that was over 0.04 eV lower with no O–O or metal–metal bond. A wider search can still find lower ones. A sputtered or ALD film isn't made so, and its structure may differ.", "known_errors": "Such a form is almost never the stable one, and many sites have none. Of about 2,100, 99% lay over the mean of the two neighbouring charges in HSE06, and a neutral H atom by 1.7 to 3.2 eV. In eight small radicals in r²SCAN, each element's largest principal values were on average within 3% of those of PySCF with all electrons. In another, whose spin lies in a p orbital of O, r²SCAN's isotropic part there was 50% too large, and HSE06's 4%. At a Zn with spin in its d shell, the core's term that is left out can exceed the isotropic coupling. In six defects' cells in r²SCAN, four k-points moved the largest isotropic coupling by at most 3%, though in three the gap closed, so a larger cell, which wasn't tried, might not hold the electron so. LAK's and HSE06's values are at r²SCAN's structure, and would differ at their own. No second code has repeated a film.", "lab_check": "Against the largest principal values at ten nuclei, of interstitial Zn in ZnSe, H in CaF₂, muonium in MgO and the radicals ZnH, GaO and InO, HSE06's median miss was 5%, with eight within 30%, which passes our bars of 15% and three quarters. r²SCAN's was 5%, and LAK's 6%. But the only Ga and In among them, in GaO and InO, were 46 and 68% too small in HSE06, 30 and 44% in r²SCAN, and 10 and 12% in LAK. We found no measured coupling of a vacancy, or in a film.", "series": "Hyperfine couplings: single H atoms in oxygen vacancies in amorphous In–Ga–Zn oxide (In:Ga:Zn = 1:1:2)", "cell": {"name": "cell 1, site 73, from a later search", "atoms_with_no_defect": "In18 Ga18 Zn36 O90", "side_Å": 12.81, "film's_density_g/cm³": 5.67}, "charge": "0", "hydrogen_is": "H on metal", "metals_about_the_vacant_site_in_the_perfect_film": "In2Zn2", "atoms_within_4_Å_of_the_defect_or_described_below,_by_their_numbers_in_this_cell,_xyz_in_Å": "the vacant site: -0.54 -0.50 0.06; H 161: 0.00 0.00 0.00; Zn 65: 1.51 -0.66 0.64; In 16: -0.79 1.60 0.73; In 11: -1.73 -1.32 -1.25; Zn 56: -1.02 -1.73 1.87; O 81: -1.33 0.17 2.35; O 142: 0.73 -2.35 1.44; O 133: -0.71 2.18 -1.35; O 159: 2.20 0.95 1.46; O 150: 2.70 -0.83 -0.83; O 156: -0.89 -0.62 -3.07; Zn 55: -0.32 1.27 -2.93; O 102: -0.49 -3.19 -1.85; O 103: -3.18 0.30 -2.03; O 74: -2.86 -2.15 2.08; Zn 59: 2.49 2.56 0.37; O 83: -2.76 2.36 0.44; O 100: -0.34 2.72 2.40; In 1: 0.53 -3.99 -0.07; Zn 52: -3.23 -0.23 2.52; O 97: -3.37 -2.66 -1.40; Zn 36: -3.94 -2.41 0.48; In 7: 3.97 0.86 2.53; In 0: -2.74 -0.20 -4.16", "electrons": "one more than O²⁻, OH⁻, H⁻ and H₂ need", "spin's_spread": {"r²SCAN": 0.033, "LAK": 0.031, "HSE06": 0.027}, "atom_with_the_most_spin_in_its_sphere": {"r²SCAN": "In 11", "LAK": "In 11", "HSE06": "In 11"}, "nuclei,_which_are_any_H_and_the_atoms_with_the_most_spin_or_contact_density": [{"nucleus": "¹H of atom 161", "neighbours_(and_how_many_O_each_metal_has)": "Zn at 1.77 Å (3 O), In at 1.93 Å (4 O); nearest O at 2.65 and 2.70 Å", "spin_in_s,_p_and_d": {"r²SCAN": "0.027 0.002 0.000", "LAK": "0.025 0.002 0.000", "HSE06": "0.025 0.002 0.000"}, "isotropic_coupling_MHz": {"r²SCAN": 107, "LAK": 100, "HSE06": 97}, "principal_values_MHz": {"r²SCAN": [102, 104, 117], "LAK": [95, 96, 109], "HSE06": [91, 93, 107]}}, {"nucleus": "¹¹⁵In of atom 11", "neighbours": "O at 2.12, 2.12, 2.31 and 2.32 Å; nearest metal Zn at 3.01 Å", "from_the_defect_Å": 1.96, "in_the_perfect_film": "O at 2.04, 2.07, 2.09, 2.24 and 2.25 Å; nearest metal Zn at 2.98 Å", "moved_from_there_Å": 0.18, "spin_in_s,_p_and_d": {"r²SCAN": "0.181 0.096 -0.002", "LAK": "0.195 0.105 -0.007", "HSE06": "0.211 0.095 0.001"}, "isotropic_coupling_MHz": {"r²SCAN": 5795, "LAK": 6120, "HSE06": 6035}, "principal_values_MHz": {"r²SCAN": [5700, 5702, 5982], "LAK": [6015, 6017, 6327], "HSE06": [5936, 5937, 6232]}}, {"nucleus": "¹⁷O of atom 97", "neighbours_(and_how_many_O_each_metal_has)": "Ga at 1.87 Å (4 O), Zn at 1.98 Å (4 O), In at 2.12 Å (4 O), Zn at 2.20 Å (5 O)", "from_the_defect_Å": 3.85, "in_the_perfect_film": "Ga at 1.89 Å (4 O), Zn at 1.99 Å (4 O), In at 2.07 Å (5 O), Zn at 2.29 Å (5 O)", "moved_from_there_Å": 0.1, "spin_in_s,_p_and_d": {"r²SCAN": "0.007 0.052 0.000", "LAK": "0.006 0.053 0.000", "HSE06": "0.007 0.052 0.000"}, "isotropic_coupling_MHz": {"r²SCAN": -58.5, "LAK": -58.7, "HSE06": -61.6}, "principal_values_MHz": {"r²SCAN": [-48.2, -48.5, -79.0], "LAK": [-48.8, -49.1, -78.1], "HSE06": [-50.9, -51.1, -83.0]}}, {"nucleus": "¹⁷O of atom 74", "neighbours_(and_how_many_O_each_metal_has)": "Zn at 1.91 Å (3 O), Zn at 1.94 Å (4 O), Zn at 2.01 Å (4 O), Zn at 2.14 Å (4 O)", "from_the_defect_Å": 3.49, "in_the_perfect_film": "Zn at 1.93 Å (4 O), Zn at 1.93 Å (4 O), Zn at 2.02 Å (4 O), Zn at 2.11 Å (4 O)", "moved_from_there_Å": 0.1, "spin_in_s,_p_and_d": {"r²SCAN": "0.003 0.036 0.000", "LAK": "0.003 0.038 0.000", "HSE06": "0.003 0.032 0.000"}, "isotropic_coupling_MHz": {"r²SCAN": -23.5, "LAK": -25.0, "HSE06": -23.3}, "principal_values_MHz": {"r²SCAN": [-16.2, -16.4, -37.7], "LAK": [-18.1, -18.2, -38.7], "HSE06": [-16.6, -16.7, -36.6]}}, {"nucleus": "¹¹⁵In of atom 16", "neighbours": "O at 2.06, 2.13, 2.15 and 2.23 Å; H at 1.93 Å; nearest metal Zn at 3.03 Å", "from_the_defect_Å": 1.93, "in_the_perfect_film": "O at 2.10, 2.16, 2.17, 2.18 and 2.25 Å; nearest metal Zn at 3.02 Å", "moved_from_there_Å": 0.11, "spin_in_s,_p_and_d": {"r²SCAN": "0.008 0.009 0.004", "LAK": "0.008 0.010 0.004", "HSE06": "0.008 0.009 0.004"}, "isotropic_coupling_MHz": {"r²SCAN": 248, "LAK": 227, "HSE06": 235}, "principal_values_MHz": {"r²SCAN": [234, 236, 273], "LAK": [212, 215, 253], "HSE06": [221, 223, 261]}}, {"nucleus": "¹¹⁵In of atom 7", "neighbours": "O at 2.07, 2.12, 2.17, 2.20, 2.45 and 2.48 Å; nearest metal Ga at 3.09 Å", "from_the_defect_Å": 4.79, "in_the_perfect_film": "O at 2.10, 2.13, 2.17, 2.32, 2.32 and 2.39 Å; nearest metal Zn at 3.06 Å", "moved_from_there_Å": 0.35, "spin_in_s,_p_and_d": {"r²SCAN": "0.002 0.001 0.000", "LAK": "0.002 0.001 0.000", "HSE06": "0.002 0.001 0.000"}, "isotropic_coupling_MHz": {"r²SCAN": 75.2, "LAK": 59.2, "HSE06": 53.5}, "principal_values_MHz": {"r²SCAN": [73.9, 74.1, 77.5], "LAK": [58.0, 58.1, 61.6], "HSE06": [52.4, 52.5, 55.7]}}, {"nucleus": "¹¹⁵In of atom 0", "neighbours": "O at 2.07, 2.15, 2.18, 2.22, 2.23 and 2.33 Å; nearest metal Zn at 2.99 Å", "from_the_defect_Å": 4.77, "in_the_perfect_film": "O at 2.06, 2.17, 2.18, 2.22, 2.25 and 2.30 Å; nearest metal Zn at 3.00 Å", "moved_from_there_Å": 0.05, "spin_in_s,_p_and_d": {"r²SCAN": "0.002 0.000 0.000", "LAK": "0.002 0.000 0.000", "HSE06": "0.002 0.000 0.000"}, "isotropic_coupling_MHz": {"r²SCAN": 71.5, "LAK": 54.1, "HSE06": 59.6}, "principal_values_MHz": {"r²SCAN": [70.9, 71.3, 72.4], "LAK": [53.4, 53.9, 55.0], "HSE06": [59.0, 59.3, 60.6]}}], "ESR_pattern's_standard_deviation_mT": {"whole": {"r²SCAN": 595.4, "LAK": 628.6, "HSE06": 619.9}, "without_the_nucleus_that_adds_most": {"r²SCAN": 27.9, "LAK": 25.0, "HSE06": 25.7}}, "run_times": ["r²SCAN single point with spin, and hyperfine couplings, in VASP (162 atoms): 2,136 s on 16 vCPUs (AMD EPYC).", "LAK single point with spin, and hyperfine couplings, in VASP (162 atoms): 2,412 s on 16 vCPUs (Intel Xeon).", "HSE06 single point with spin, and hyperfine couplings, in VASP (162 atoms): 4,102 s on 32 vCPUs (Intel Xeon)."]}